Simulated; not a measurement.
{"formula": "C16H20N8O8Zn", "space_group": "P-1", "property": "effective masses", "method": {"name": "r²SCAN+rVV10 without spin–orbit coupling or phonons, as the bare bands' conductivity masses, averaged over each edge's carriers at 300 K", "program": "The DFT code and BoltzTraP2 26.3.1"}, "notes": ["A carrier's mass is the harmonic mean over directions.", "The distance to the next band is the least at one k-point, among the states within 0.1 eV of the edge.", "Coordinates of k are in the reciprocal axes of the conventional cell.", "The remaining notes are on the crystal's structure and ground state.", "In a crystal of molecules, the gap in r²SCAN+rVV10 was typically 35 to 45% narrower than by G₀W₀ in our tests."], "structure": {"cell": {"a": 7.596, "b": 7.894, "c": 9.64, "alpha": 94.2, "beta": 106.75, "gamma": 114.35}, "sites": [["Zn", "1a", 0, 0, 0], ["C", "2i", 0.0263, 0.2975, 0.282], ["C", "2i", 0.0254, 0.1162, 0.5754], ["C", "2i", 0.1507, 0.0689, 0.5051], ["C", "2i", 0.1817, 0.4699, 0.3684], ["C", "2i", 0.29, 0.3528, 0.2163], ["C", "2i", 0.365, 0.6654, 0.9675], ["C", "2i", 0.4022, 0.3232, 0.1279], ["C", "2i", 0.4495, 0.1809, 0.9524], ["O", "2i", 0.0589, 0.2573, 0.6655], ["O", "2i", 0.1249, 0.8369, 0.1318], ["O", "2i", 0.3369, 0.1543, 0.5166], ["O", "2i", 0.4827, 0.9246, 0.6702], ["N", "2i", 0.0956, 0.2247, 0.1883], ["N", "2i", 0.3048, 0.1755, 0.0122], ["N", "2i", 0.3476, 0.5025, 0.3252], ["N", "2i", 0.398, 0.5768, 0.8568], ["H", "2i", 0.0614, 0.7966, 0.207], ["H", "2i", 0.129, 0.7755, 0.7178], ["H", "2i", 0.1885, 0.5711, 0.4536], ["H", "2i", 0.216, 0.6148, 0.9792], ["H", "2i", 0.2713, 0.9187, 0.1901], ["H", "2i", 0.2864, 0.4564, 0.777], ["H", "2i", 0.4141, 0.0745, 0.8584], ["H", "2i", 0.4373, 1.0076, 0.6164], ["H", "2i", 0.4507, 0.1139, 0.3904], ["H", "2i", 0.4871, 0.6236, 0.371]], "relaxed_in": "r²SCAN+rVV10", "starting_structure": "a measured one from the Crystallography Open Database"}, "values": {"electron_mass_mₑ": 6.1, "electron_masses_by_direction_mₑ": {"at 18° from [011]": 4.5, "at 16° from the normal to the bc plane": 5.6, "at 15° from [1−11]": 11}, "electron_density_of_states_mass_mₑ": 6.2, "effective_density_of_conduction_states_at_300_K_per_cm3": 3.8e+20, "conduction_bottom_at": "near k = (0.02, 0.17, 0.03)", "distance_to_the_next_conduction_band_eV": 0.01, "hole_mass_mₑ": 3.5, "hole_masses_by_direction_mₑ": {"at 14° from [1−10]": 1.9, "at 21° from [11−1]": 3.9, "at 19° from [111]": 16}, "hole_density_of_states_mass_mₑ": 4.0, "effective_density_of_valence_states_at_300_K_per_cm3": 2e+20, "valence_top_at": "zone-boundary point k = (−0.5, 0.5, 0.5)", "distance_to_the_next_valence_band_eV": 0.08}, "ground_state": {"method": "r²SCAN+rVV10", "program": "dft", "energy_above_hull_meV_per_atom": 180, "magnetic_order": "none"}, "notes_on_the_results": {"on_the_method": {"known_error": "We have no test on crystals of molecules or on bands as narrow as its electrons' and holes', whose masses depend strongly on the functional, and whose real carriers often hop as small polarons."}}, "run_times": {"this_property": ["r²SCAN+rVV10 single point with band energies, 6 runs (53 atoms, 3×3×3 k-mesh): from 7 s (bands at 1 k-point) to 39 s (bands at 320 k-points) on 16 vCPUs (AMD EPYC), summing to 2.6 min.", "BoltzTraP2, band interpolation and Boltzmann transport (53 atoms, 7 bands, 409 irreducible k-points): 6 s on 4 vCPUs (AMD EPYC).", "Together these used 42 vCPU-minutes."]}}